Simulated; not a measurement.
{"formula": "K2SiAs2", "space_group": "Ibam", "property": "large polarons", "method": {"name": "r²SCAN+rVV10, by Fröhlich's model and Feynman's solution of it, from the band masses, the Born charges and the vibrations at Γ, with the response to a field in r²SCAN", "program": "dft", "known_error": "In our tests on six simple semiconductors and halides, the electrons' coupling lay within 20% of the value that follows from measurements in five (listed by Devreese, arXiv:cond-mat/0004497) and was half of it in CuCl (whose measured phonon we took from memory), and holes, edges of d or f bands and compounds of Pb, Bi or Po weren't tested."}, "notes": ["Spin–orbit coupling is left out. Where an edge is made of the levels of As, other than s levels, it can change that carrier's mass severalfold, and the other values change with the mass.", "Masses are in electron masses, at the polar phonons' energy from each band edge, and α is the Fröhlich coupling. The model leaves out short-range forces, which can trap a carrier whatever its α.", "Here k is in the reciprocal vectors of the cell that is given.", "The remaining notes are on the crystal's structure and ground state.", "The gap in r²SCAN+rVV10 is typically 20 to 30% too narrow, by our tests."], "caution": "Some of these results are doubtful; see the notes after them.", "structure": {"cell": {"a": 6.932, "b": 13.216, "c": 6.323}, "sites": [["K", "8j", 0.1629, 0.3563, 0], ["Si", "4a", 0, 0, 0.25], ["As", "8j", 0.1688, 0.101, 0]], "relaxed_in": "r²SCAN+rVV10", "starting_structure": "a calculated one from the Materials Project"}, "values": {"electron_frohlich_coupling": 1.64, "electron_polaron_binding_meV": 38, "electron_polaron_mass_m_e": 1.1, "hole_frohlich_coupling": 1.96, "hole_polaron_binding_meV": 45, "hole_polaron_mass_m_e": 1.5, "mean_longitudinal_polar_phonon_meV": 23}, "ground_state": {"method": "r²SCAN+rVV10", "program": "dft", "energy_above_hull_meV_per_atom": 0, "magnetic_order": "none"}, "notes_on_the_results": {"notes": ["ε∞ is 5.62 and ε₀ is 9.33, and 1/ε∞ − 1/ε₀, as a mean over directions, is 0.0695. The longitudinal polar modes that screen most lie between 12 and 48 meV. One mean stands for them only roughly.", "Electrons, at a point near k = (0, 1, 0.38): the conductivity mass is 0.82, and α uses ⟨√m⟩² = 0.88. Summed over the polar modes, α is 1.64, and with a mean phonon of 23 meV the length √(ħ/2mω) is 13.8 Å. The polaron is bound by 38.0 meV, and its mass is 1.1. By direction and band, the masses run from about 0.56 to 1.9 or more, so one mass stands for them only roughly.", "Holes, at the zone-boundary point k = (0, 1, 0): the conductivity mass is 0.90, and α uses ⟨√m⟩² = 1.2. Summed over the polar modes, α is 1.96, and with a mean phonon of 22 meV the length √(ħ/2mω) is 12.0 Å. The polaron is bound by 44.6 meV, and its mass is 1.5. With the band's anisotropy, the coupling is taken to add to the polaron's mass as α = 2.55 would in a round band. By direction and band, the masses run from about 0.40 to 4.8 or more, so one mass stands for them only roughly.", "With so narrow a calculated gap, ε∞ and a light band's mass can be far off, and the polarons' values with them."]}, "run_times": {"this_property": ["r²SCAN+rVV10 finite-difference Γ-point phonons with their ground state (10 atoms, 48 k-points): 41 s on 16 vCPUs (AMD EPYC).", "r²SCAN DFPT permittivity and Born charges with their ground state (10 atoms, 48 k-points, further k-points of its own for the field's response): 61 s on 4 vCPUs (Intel Xeon 6975P-C).", "r²SCAN+rVV10 single point with band energies, 2 runs (10 atoms, 32 k-points): 8 s (bands at 105 k-points) and 8 s (bands at 56 k-points) on 16 vCPUs (AMD EPYC).", "Together these used 19 vCPU-minutes."]}}